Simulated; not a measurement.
{"material": "Pt₂Ga₃ on AlSb(001)", "family": "metallic compounds on III–V and II–VI semiconductors", "design": {"semiconductor": "AlSb", "face": "(001)", "contact": "Pt2Ga3"}, "name": "Pt₂Ga₃ on AlSb(001)", "semiconductor": "AlSb", "semiconductor_face": "(001)", "contact": "Pt2Ga3", "contact_structure": "relaxed from COD 7221119", "contact_space_group": "P-3m1", "spin": "none, so any magnetic order is left out", "terminating_element": null, "segregated_element": null, "method": "Periodic cells of alternating semiconductor and contact, each with two interfaces and its own orientation of the contact, which takes the strain. The learned potential PET-MAD chose each cell's endings and arrangement. Our DFT code then relaxed all but the semiconductor's middle in r²SCAN (PAW, 480 eV). A barrier joins r²SCAN's Fermi level to the bulk's HSE06 band edges through the electrostatic potential in that middle, with spin–orbit coupling in the valence edge. It and the interface energy are means of the cell's two interfaces. The interface energy is against the bulk semiconductor and the strained contact, whose strain energy is the learned potential's, at the chemical potentials given, which are in the middle of any range that is left free, and against the pure element for any added atoms. That with no reservoir has each cell at the potentials that favour it least, of those that the two crystals allow. A relaxation has settled once its forces are under 0.12 eV/Å and the next step promises under 0.03 eV, or once they are under 0.35 eV/Å and two steps have gained under 0.03 eV.", "check_against_measurements": {"summary": "This method failed its comparison with measurements on such contacts. Against 47 published barriers of cleanly laid contacts on III–V crystals, nearly all pure metals and two on an antimony-covered face, it was 0.30 eV off (root mean square), and 0.19 eV too low on average. The difference between two contacts on one crystal was 0.22 eV off, which is worse than the 0.17 eV of predicting none, though the difference between two semiconductors under one metal did beat that. These compounds, the ordered alloys and interface energies are unchecked. So these values are this method's, and aren't known to be a real contact's.", "properties": {}}, "notes": ["every interface is clean and at 0 K; the search lets the outer 3 to 4 Å of each crystal mix, which for a reactive metal can take up most or all of the contact, as that may be only 11 Å thick", "the search is short and can miss the lowest arrangement, and the barriers have no image lowering or band bending", "the k-mesh is shifted to leave out the zone's centre, so states at a band's very edge aren't sampled; a negative barrier means that the Fermi level lies in the band, and its size is rough", "VASP supplied the band edges' small steps from the k-mesh to the true extrema, and the spin–orbit shift"], "caution": "Some of these results are doubtful; see the notes after them.", "electron_barrier_eV": 1.02, "hole_barrier_eV": 0.55, "hse06_band_gap_eV": 1.57, "interface_energy_J_per_m2": 0.3, "interface_energy_with_no_reservoir_J_per_m2": 0.89, "values_are": "means over the cells", "cells_without_a_result": 0, "barrier_standard_error_eV": 0.08, "barrier_standard_error_is": "from the 0.14 eV by which such a contact's cells usually scatter", "chemical_potentials_against_the_elements_eV": {"Al": -0.27, "Sb": -0.27, "Pt": -0.8, "Ga": -0.54}, "cells": [{"contact_face": "(01-11)", "contact_strains_percent": [2.9, 2.4], "area_angstrom2": 114.6, "formula": "Al56Ga51Pt40Sb48", "electron_barrier_eV": 1.07, "hole_barrier_eV": 0.5, "interface_energy_J_per_m2": 0.26, "rough_electron_barriers_at_the_semiconductors_upper_and_lower_faces_from_the_field_in_its_middle_eV": [1.0, 1.15], "k_mesh": [4, 2, 1], "largest_force_eV_per_angstrom": 0.061, "relaxation_settled": true, "thickest_mixed_layer_angstrom": 2.1, "contact_atoms": 91, "contact_atoms_over_3.6_angstrom_from_the_semiconductors": 54, "structure_from_the_learned_potential": {"lattice_angstrom": [[8.74, 0.0, 0.0], [0.0, 13.11, 0.0], [-2.144, -5.035, 39.772]], "species": ["Pt", "Pt", "Pt", "Pt", "Ga", "Ga", "Ga", "Ga", "Ga", "Ga", "Ga", "Ga", "Pt", "Pt", "Pt", "Pt", "Al", "Pt", "Pt", "Ga", "Ga", "Al", "Pt", "Pt", "Al", "Al", "Al", "Ga", "Al", "Sb", "Sb", "Sb", "Sb", "Sb", "Sb", "Al", "Al", "Al", "Al", "Al", "Al", "Sb", "Sb", "Sb", "Sb", "Sb", "Sb", "Al", "Al", "Al", "Al", "Al", "Al", "Sb", "Sb", "Sb", "Sb", "Sb", "Sb", "Al", "Al", "Al", "Al", "Al", "Al", "Sb", "Sb", "Sb", "Sb", "Sb", "Sb", "Al", "Al", "Al", "Al", "Al", "Al", "Sb", "Sb", "Sb", "Sb", "Sb", "Sb", "Al", "Al", "Al", "Al", "Al", "Al", "Sb", "Sb", "Sb", "Sb", "Sb", "Sb", "Al", "Al", "Al", "Al", "Al", "Al", "Sb", "Sb", "Sb", "Sb", "Sb", "Sb", "Al", "Al", "Al", "Al", "Al", "Al", "Sb", "Sb", "Sb", "Sb", "Sb", "Sb", "Al", "Ga", "Al", "Al", "Al", "Al", "Al", "Al", "Pt", "Pt", "Pt", "Pt", "Ga", "Al", "Ga", "Ga", "Pt", "Pt", "Pt", "Pt", "Ga", "Ga", "Ga", "Ga", "Ga", "Ga", "Ga", "Ga", "Pt", "Pt", "Pt", "Pt", "Ga", "Ga", "Ga", "Ga", "Pt", "Pt", "Pt", "Pt", "Ga", "Ga", "Ga", "Ga", "Ga", "Ga", "Ga", "Ga", "Pt", "Pt", "Pt", "Pt", "Ga", "Ga", "Ga", "Ga", "Pt", "Pt", "Pt", "Pt", "Ga", "Ga", "Ga", "Ga", "Ga", "Ga", "Ga", "Ga", "Pt", "Pt", "Pt", "Pt", "Ga", "Ga", "Ga", "Ga"], "cartesian_positions_angstrom": [[4.365, 6.816, -15.64], [6.549, 0.222, -15.605], [2.181, 0.22, -15.598], [-0.002, 6.826, -15.587], [4.367, 11.85, -15.265], [-0.006, 11.849, -15.242], [6.66, 5.219, -15.062], [2.074, 5.204, -15.06], [6.555, 2.319, -13.939], [2.188, 2.318, -13.938], [4.368, 8.921, -13.917], [-0.001, 8.778, -13.818], [2.266, 7.406, -13.633], [6.466, 7.416, -13.611], [-0.0, 0.938, -13.542], [4.371, 0.881, -13.54], [4.372, 5.976, -13.169], [0.0, 11.13, -12.877], [4.365, 11.18, -12.865], [2.167, 12.7, -12.66], [6.576, 12.703, -12.659], [0.006, 3.343, -12.637], [6.463, 4.534, -12.585], [2.288, 4.538, -12.567], [4.376, 3.157, -12.562], [6.542, 9.812, -12.448], [2.199, 9.8, -12.444], [7.555, 6.629, -11.47], [1.356, 6.658, -11.467], [6.531, 3.628, -10.066], [2.179, 0.616, -10.072], [2.184, 3.639, -10.052], [6.558, 0.616, -10.069], [6.583, 8.698, -9.989], [2.153, 8.732, -9.948], [4.367, 0.082, -8.575], [-0.0, 0.146, -8.554], [8.721, 4.279, -8.542], [4.362, 4.204, -8.497], [4.378, 8.705, -8.518], [8.72, 8.851, -8.447], [4.37, 2.126, -6.869], [4.372, 6.486, -7.01], [4.376, 10.95, -7.022], [0.0, 2.209, -6.879], [-0.001, 6.552, -7.021], [-0.0, 11.049, -6.965], [6.555, 10.925, -5.408], [6.555, 2.185, -5.408], [6.555, 6.555, -5.408], [2.185, 10.925, -5.408], [2.185, 2.185, -5.408], [2.185, 6.555, -5.408], [6.555, 0.0, -3.863], [6.555, 4.37, -3.863], [6.555, 8.74, -3.863], [2.185, 0.0, -3.863], [2.185, 4.37, -3.863], [2.185, 8.74, -3.863], [0.0, 8.74, -2.318], [0.0, 13.11, -2.318], [0.0, 4.37, -2.318], [4.37, 8.74, -2.318], [4.37, 13.11, -2.318], [4.37, 4.37, -2.318], [0.0, 10.925, -0.772], [0.0, 2.185, -0.772], [0.0, 6.555, -0.772], [4.37, 10.925, -0.772], [4.37, 2.185, -0.772], [4.37, 6.555, -0.772], [2.185, 6.555, 0.772], [2.185, 10.925, 0.772], [2.185, 2.185, 0.772], [6.555, 6.555, 0.772], [6.555, 10.925, 0.772], [6.555, 2.185, 0.772], [2.185, 8.74, 2.318], [2.185, 0.0, 2.318], [2.185, 4.37, 2.318], [6.555, 8.74, 2.318], [6.555, 0.0, 2.318], [6.555, 4.37, 2.318], [4.37, 4.37, 3.863], [4.37, 8.74, 3.863], [4.37, 13.11, 3.863], [0.0, 4.37, 3.863], [0.0, 8.74, 3.863], [0.0, 13.11, 3.863], [4.37, 6.555, 5.408], [4.37, 10.925, 5.408], [4.37, 2.185, 5.408], [0.0, 6.555, 5.408], [0.0, 10.925, 5.408], [0.0, 2.185, 5.408], [6.547, 2.222, 6.914], [6.558, 6.582, 6.944], [6.555, 10.91, 6.946], [2.188, 2.098, 6.95], [2.182, 6.628, 6.973], [2.182, 10.9, 6.958], [2.224, 4.348, 8.363], [6.539, 0.029, 8.423], [6.54, 4.391, 8.467], [6.584, 8.745, 8.539], [2.192, 13.024, 8.579], [2.208, 8.807, 8.636], [0.059, 4.225, 9.865], [4.327, 4.37, 9.987], [8.662, 13.07, 10.022], [4.439, 13.053, 10.066], [4.449, 8.8, 10.165], [8.729, 8.802, 10.191], [0.05, 6.386, 11.419], [4.356, 2.178, 11.496], [0.034, 2.148, 11.512], [4.048, 6.546, 11.552], [7.948, 11.055, 11.728], [4.933, 10.982, 11.755], [6.425, 5.658, 12.311], [0.932, 8.86, 12.831], [6.558, 2.537, 12.972], [2.202, 2.52, 13.065], [0.088, 5.99, 14.147], [4.298, 6.068, 14.236], [2.203, 12.45, 14.319], [6.576, 12.522, 14.336], [8.726, 11.185, 14.373], [4.414, 11.164, 14.397], [6.56, 4.6, 14.482], [2.199, 4.556, 14.653], [6.558, 9.679, 14.894], [2.321, 9.715, 14.899], [0.004, 3.324, 15.055], [4.394, 3.334, 15.065], [0.047, 8.3, 15.202], [6.572, 1.689, 15.31], [2.204, 1.593, 15.354], [4.414, 8.29, 15.45], [6.604, 6.822, 15.729], [4.388, 0.209, 15.778], [0.016, 0.214, 15.777], [2.198, 6.831, 15.77], [0.051, 10.52, 16.91], [4.403, 10.528, 16.94], [6.585, 3.934, 17.053], [2.218, 3.876, 17.154], [2.186, 8.948, 17.382], [4.399, 2.344, 17.425], [0.039, 2.351, 17.421], [6.644, 8.918, 17.428], [0.043, 7.536, 17.806], [2.219, 0.92, 17.88], [4.406, 7.493, 17.837], [6.588, 0.961, 17.871], [4.42, 12.613, 18.364], [6.602, 6.097, 18.341], [0.021, 12.618, 18.354], [2.204, 6.095, 18.34], [6.601, 11.073, 18.717], [0.005, 4.536, 18.735], [2.216, 11.074, 18.727], [4.429, 4.53, 18.744], [6.604, 8.33, 19.96], [0.034, 1.741, 19.969], [2.218, 8.329, 19.945], [4.408, 1.74, 19.973], [0.039, 6.782, 20.332], [2.222, 0.186, 20.342], [4.408, 6.786, 20.321], [6.592, 0.21, 20.353], [2.222, 5.353, 20.803], [4.407, 11.889, 20.826], [6.591, 5.371, 20.822], [0.038, 11.89, 20.819], [6.591, 10.463, 21.296], [0.028, 3.908, 21.256], [2.224, 10.459, 21.301], [4.41, 3.908, 21.266], [0.045, 8.911, 21.685], [2.222, 2.357, 21.633], [4.405, 8.914, 21.677], [6.59, 2.362, 21.676], [0.032, 6.134, 22.88], [2.225, 12.704, 22.949], [4.41, 6.138, 22.873], [6.593, 12.719, 22.912], [2.222, 4.625, 23.257], [4.412, 11.184, 23.282], [6.589, 4.633, 23.267], [0.037, 11.18, 23.275], [4.415, 3.181, 23.753], [6.593, 9.74, 23.789], [0.028, 3.184, 23.726], [2.223, 9.767, 23.81]]}, "structure_relaxed_in_r2scan": {"lattice_angstrom": [[8.74, 0.0, 0.0], [0.0, 13.11, 0.0], [-2.132, -4.987, 39.749]], "species": ["Pt", "Pt", "Pt", "Pt", "Ga", "Ga", "Ga", "Ga", "Ga", "Ga", "Ga", "Ga", "Pt", "Pt", "Pt", "Pt", "Al", "Pt", "Pt", "Ga", "Ga", "Al", "Pt", "Pt", "Al", "Al", "Al", "Ga", "Al", "Sb", "Sb", "Sb", "Sb", "Sb", "Sb", "Al", "Al", "Al", "Al", "Al", "Al", "Sb", "Sb", "Sb", "Sb", "Sb", "Sb", "Al", "Al", "Al", "Al", "Al", "Al", "Sb", "Sb", "Sb", "Sb", "Sb", "Sb", "Al", "Al", "Al", "Al", "Al", "Al", "Sb", "Sb", "Sb", "Sb", "Sb", "Sb", "Al", "Al", "Al", "Al", "Al", "Al", "Sb", "Sb", "Sb", "Sb", "Sb", "Sb", "Al", "Al", "Al", "Al", "Al", "Al", "Sb", "Sb", "Sb", "Sb", "Sb", "Sb", "Al", "Al", "Al", "Al", "Al", "Al", "Sb", "Sb", "Sb", "Sb", "Sb", "Sb", "Al", "Al", "Al", "Al", "Al", "Al", "Sb", "Sb", "Sb", "Sb", "Sb", "Sb", "Al", "Ga", "Al", "Al", "Al", "Al", "Al", "Al", "Pt", "Pt", "Pt", "Pt", "Ga", "Al", "Ga", "Ga", "Pt", "Pt", "Pt", "Pt", "Ga", "Ga", "Ga", "Ga", "Ga", "Ga", "Ga", "Ga", "Pt", "Pt", "Pt", "Pt", "Ga", "Ga", "Ga", "Ga", "Pt", "Pt", "Pt", "Pt", "Ga", "Ga", "Ga", "Ga", "Ga", "Ga", "Ga", "Ga", "Pt", "Pt", "Pt", "Pt", "Ga", "Ga", "Ga", "Ga", "Pt", "Pt", "Pt", "Pt", "Ga", "Ga", "Ga", "Ga", "Ga", "Ga", "Ga", "Ga", "Pt", "Pt", "Pt", "Pt", "Ga", "Ga", "Ga", "Ga"], "cartesian_positions_angstrom": [[4.362, 6.778, -15.63], [6.553, 0.168, -15.609], [2.164, 0.163, -15.587], [-0.006, 6.76, -15.602], [4.36, 11.83, -15.244], [-0.016, 11.824, -15.229], [6.637, 5.185, -15.065], [2.07, 5.171, -15.057], [6.541, 2.295, -13.949], [2.188, 2.296, -13.947], [4.357, 8.898, -13.891], [-0.012, 8.742, -13.805], [2.268, 7.416, -13.626], [6.444, 7.428, -13.606], [-0.008, 0.946, -13.541], [4.366, 0.862, -13.558], [4.359, 5.966, -13.169], [-0.011, 11.117, -12.852], [4.357, 11.156, -12.831], [2.158, 12.726, -12.695], [6.563, 12.733, -12.692], [-0.005, 3.35, -12.719], [6.454, 4.5, -12.586], [2.272, 4.502, -12.57], [4.368, 3.144, -12.626], [6.533, 9.784, -12.44], [2.183, 9.772, -12.44], [7.525, 6.624, -11.485], [1.353, 6.644, -11.478], [6.531, 3.652, -10.036], [2.173, 0.634, -10.078], [2.181, 3.668, -10.024], [6.558, 0.634, -10.072], [6.571, 8.677, -9.972], [2.147, 8.708, -9.941], [4.365, 0.092, -8.57], [-0.004, 0.147, -8.546], [8.721, 4.292, -8.522], [4.362, 4.224, -8.483], [4.371, 8.713, -8.51], [8.716, 8.851, -8.452], [4.369, 2.135, -6.866], [4.37, 6.495, -6.995], [4.373, 10.954, -7.017], [-0.0, 2.209, -6.875], [-0.002, 6.558, -7.008], [-0.002, 11.045, -6.964], [6.555, 10.925, -5.408], [6.555, 2.185, -5.408], [6.555, 6.555, -5.408], [2.185, 10.925, -5.408], [2.185, 2.185, -5.408], [2.185, 6.555, -5.408], [6.555, 0.0, -3.863], [6.555, 4.37, -3.863], [6.555, 8.74, -3.863], [2.185, 0.0, -3.863], [2.185, 4.37, -3.863], [2.185, 8.74, -3.863], [0.0, 8.74, -2.318], [0.0, 13.11, -2.318], [0.0, 4.37, -2.318], [4.37, 8.74, -2.318], [4.37, 13.11, -2.318], [4.37, 4.37, -2.318], [0.0, 10.925, -0.772], [0.0, 2.185, -0.772], [0.0, 6.555, -0.772], [4.37, 10.925, -0.772], [4.37, 2.185, -0.772], [4.37, 6.555, -0.772], [2.185, 6.555, 0.772], [2.185, 10.925, 0.772], [2.185, 2.185, 0.772], [6.555, 6.555, 0.772], [6.555, 10.925, 0.772], [6.555, 2.185, 0.772], [2.185, 8.74, 2.318], [2.185, 0.0, 2.318], [2.185, 4.37, 2.318], [6.555, 8.74, 2.318], [6.555, 0.0, 2.318], [6.555, 4.37, 2.318], [4.37, 4.37, 3.863], [4.37, 8.74, 3.863], [4.37, 13.11, 3.863], [0.0, 4.37, 3.863], [0.0, 8.74, 3.863], [0.0, 13.11, 3.863], [4.37, 6.555, 5.408], [4.37, 10.925, 5.408], [4.37, 2.185, 5.408], [0.0, 6.555, 5.408], [0.0, 10.925, 5.408], [0.0, 2.185, 5.408], [6.548, 2.205, 6.914], [6.56, 6.586, 6.951], [6.554, 10.901, 6.951], [2.188, 2.108, 6.953], [2.184, 6.622, 6.977], [2.184, 10.889, 6.963], [2.209, 4.348, 8.374], [6.537, 0.019, 8.419], [6.531, 4.381, 8.455], [6.587, 8.742, 8.548], [2.187, 13.024, 8.56], [2.213, 8.795, 8.637], [0.036, 4.241, 9.882], [4.324, 4.363, 9.987], [8.666, 13.054, 10.008], [4.43, 13.035, 10.053], [4.454, 8.793, 10.178], [8.743, 8.801, 10.209], [0.02, 6.411, 11.442], [4.358, 2.158, 11.484], [0.041, 2.136, 11.496], [4.023, 6.532, 11.561], [7.954, 11.051, 11.723], [4.931, 10.99, 11.759], [6.41, 5.568, 12.261], [0.998, 8.889, 12.868], [6.566, 2.548, 12.967], [2.206, 2.508, 13.062], [0.079, 5.986, 14.174], [4.322, 6.03, 14.249], [2.217, 12.437, 14.311], [6.589, 12.489, 14.357], [8.768, 11.17, 14.37], [4.408, 11.176, 14.428], [6.568, 4.596, 14.468], [2.201, 4.545, 14.653], [6.556, 9.666, 14.881], [2.331, 9.743, 14.975], [0.007, 3.305, 15.037], [4.399, 3.303, 15.038], [0.047, 8.277, 15.231], [6.584, 1.677, 15.312], [2.213, 1.588, 15.337], [4.422, 8.231, 15.416], [6.614, 6.8, 15.758], [4.402, 0.214, 15.776], [0.031, 0.212, 15.763], [2.206, 6.837, 15.775], [0.047, 10.498, 16.908], [4.418, 10.493, 16.948], [6.589, 3.961, 17.02], [2.218, 3.886, 17.146], [2.187, 8.953, 17.401], [4.385, 2.371, 17.4], [0.054, 2.369, 17.396], [6.643, 8.921, 17.437], [0.046, 7.544, 17.832], [2.222, 0.913, 17.893], [4.414, 7.52, 17.842], [6.589, 0.951, 17.866], [4.426, 12.608, 18.329], [6.617, 6.089, 18.348], [0.016, 12.614, 18.308], [2.212, 6.097, 18.328], [6.601, 11.088, 18.714], [0.009, 4.555, 18.75], [2.219, 11.09, 18.736], [4.437, 4.554, 18.759], [6.607, 8.32, 19.954], [0.043, 1.744, 19.933], [2.214, 8.313, 19.951], [4.4, 1.746, 19.938], [0.042, 6.787, 20.359], [2.222, 0.187, 20.351], [4.408, 6.793, 20.327], [6.593, 0.251, 20.346], [2.222, 5.356, 20.813], [4.411, 11.914, 20.826], [6.591, 5.38, 20.837], [0.037, 11.918, 20.815], [6.597, 10.475, 21.243], [0.028, 3.902, 21.259], [2.224, 10.456, 21.275], [4.412, 3.907, 21.27], [0.04, 8.935, 21.686], [2.222, 2.365, 21.634], [4.413, 8.936, 21.666], [6.591, 2.39, 21.662], [0.042, 6.123, 22.885], [2.222, 12.703, 22.939], [4.407, 6.129, 22.865], [6.592, 12.7, 22.888], [2.223, 4.635, 23.29], [4.416, 11.187, 23.273], [6.593, 4.639, 23.292], [0.032, 11.189, 23.266], [4.422, 3.151, 23.726], [6.598, 9.749, 23.748], [0.034, 3.151, 23.702], [2.222, 9.766, 23.763]]}}, {"contact_face": "(01-11)", "contact_strains_percent": [-3.0, -3.5], "area_angstrom2": 76.4, "formula": "Al38Ga38Pt31Sb32", "electron_barrier_eV": 1.1, "hole_barrier_eV": 0.47, "interface_energy_J_per_m2": 0.23, "k_mesh": [4, 4, 1], "largest_force_eV_per_angstrom": 0.055, "relaxation_settled": true, "thickest_mixed_layer_angstrom": 1.3, "contact_atoms": 69, "contact_atoms_over_3.6_angstrom_from_the_semiconductors": 42, "structure_from_the_learned_potential": {"lattice_angstrom": [[8.74, 0.0, 0.0], [0.0, 8.74, 0.0], [1.898, -3.877, 40.724]], "species": ["Pt", "Pt", "Pt", "Ga", "Ga", "Ga", "Ga", "Ga", "Ga", "Pt", "Pt", "Pt", "Ga", "Ga", "Pt", "Pt", "Ga", "Al", "Pt", "Al", "Al", "Pt", "Al", "Al", "Sb", "Sb", "Sb", "Sb", "Al", "Al", "Al", "Al", "Sb", "Sb", "Sb", "Sb", "Al", "Al", "Al", "Al", "Sb", "Sb", "Sb", "Sb", "Al", "Al", "Al", "Al", "Sb", "Sb", "Sb", "Sb", "Al", "Al", "Al", "Al", "Sb", "Sb", "Sb", "Sb", "Al", "Al", "Al", "Al", "Sb", "Sb", "Sb", "Sb", "Al", "Al", "Al", "Al", "Sb", "Sb", "Sb", "Sb", "Al", "Al", "Al", "Al", "Sb", "Sb", "Sb", "Sb", "Al", "Al", "Ga", "Al", "Al", "Pt", "Pt", "Pt", "Ga", "Al", "Pt", "Pt", "Pt", "Ga", "Ga", "Ga", "Ga", "Ga", "Ga", "Pt", "Pt", "Pt", "Ga", "Ga", "Ga", "Pt", "Pt", "Pt", "Ga", "Ga", "Ga", "Ga", "Ga", "Ga", "Pt", "Pt", "Pt", "Ga", "Ga", "Ga", "Pt", "Pt", "Pt", "Ga", "Ga", "Ga", "Ga", "Ga", "Ga", "Pt", "Pt", "Pt", "Ga", "Ga", "Ga"], "cartesian_positions_angstrom": [[0.973, 2.382, -16.204], [3.947, 8.144, -16.131], [6.782, 5.308, -16.048], [3.57, 1.937, -15.697], [0.554, 4.877, -15.705], [6.418, 7.847, -15.436], [2.393, 6.653, -14.671], [5.306, 3.763, -14.56], [8.165, 0.85, -14.408], [1.947, 0.419, -14.27], [7.769, 3.328, -14.013], [4.903, 6.346, -13.886], [1.435, 2.783, -13.571], [7.278, 5.697, -13.206], [0.984, 5.257, -13.194], [3.932, 2.249, -13.115], [4.037, 8.532, -12.895], [3.405, 4.624, -12.824], [6.879, 8.209, -12.742], [0.676, 7.718, -12.669], [6.324, 2.123, -12.33], [2.923, 6.657, -11.519], [5.405, 6.556, -11.237], [2.855, 2.237, -10.986], [6.451, 4.23, -10.241], [6.555, 0.142, -10.123], [2.124, 8.67, -9.945], [2.184, 4.578, -9.925], [8.582, 4.407, -8.598], [4.373, -0.015, -8.496], [4.432, 4.336, -8.466], [8.653, 8.72, -8.461], [4.399, 6.54, -6.952], [4.375, 2.157, -6.936], [-0.026, 6.529, -6.954], [-0.004, 2.221, -7.004], [6.555, 2.185, -5.408], [6.555, 6.555, -5.408], [2.185, 2.185, -5.408], [2.185, 6.555, -5.408], [6.555, 4.37, -3.863], [6.555, 0.0, -3.863], [2.185, 4.37, -3.863], [2.185, 0.0, -3.863], [0.0, 0.0, -2.318], [0.0, 4.37, -2.318], [4.37, 0.0, -2.318], [4.37, 4.37, -2.318], [0.0, 2.185, -0.772], [0.0, 6.555, -0.772], [4.37, 2.185, -0.772], [4.37, 6.555, -0.772], [2.185, 6.555, 0.772], [2.185, 2.185, 0.772], [6.555, 6.555, 0.772], [6.555, 2.185, 0.772], [2.185, 0.0, 2.318], [2.185, 4.37, 2.318], [6.555, 0.0, 2.318], [6.555, 4.37, 2.318], [4.37, 4.37, 3.863], [4.37, 0.0, 3.863], [0.0, 4.37, 3.863], [0.0, 0.0, 3.863], [4.37, 6.555, 5.408], [4.37, 2.185, 5.408], [0.0, 6.555, 5.408], [0.0, 2.185, 5.408], [6.562, 2.185, 6.937], [6.553, 6.592, 6.96], [2.189, 2.136, 6.966], [2.173, 6.565, 6.942], [2.194, 4.364, 8.454], [6.537, 4.375, 8.46], [6.592, 0.037, 8.538], [2.168, 8.699, 8.566], [-0.006, 4.279, 9.958], [4.363, 4.396, 10.028], [4.399, 8.755, 10.082], [-0.004, 0.039, 10.175], [3.879, 2.226, 11.507], [0.122, 6.413, 11.578], [4.882, 6.561, 11.571], [8.56, 2.251, 11.679], [2.583, 6.695, 12.771], [7.102, 6.026, 13.733], [6.654, 2.239, 13.749], [1.483, 2.868, 13.71], [4.439, -0.054, 13.887], [0.967, 5.402, 14.145], [4.013, 2.366, 14.112], [6.805, 8.456, 14.466], [3.398, 4.761, 14.698], [0.425, 7.791, 14.87], [2.88, 7.328, 15.196], [5.894, 4.329, 15.12], [8.76, 1.514, 15.284], [8.323, 3.979, 15.633], [2.486, 1.097, 15.654], [5.434, 6.836, 15.741], [4.357, 2.745, 16.715], [1.354, 5.7, 16.785], [7.234, -0.04, 16.95], [3.887, 5.31, 17.207], [1.027, 8.219, 17.345], [6.828, 2.444, 17.313], [6.362, 4.872, 17.698], [0.55, 1.987, 17.748], [3.456, 7.764, 17.775], [5.852, 7.241, 18.398], [8.772, 4.384, 18.42], [2.937, 1.458, 18.362], [5.432, 1.058, 18.813], [8.378, 6.879, 18.883], [2.556, 3.956, 18.799], [7.186, 2.791, 19.898], [1.361, -0.108, 19.972], [4.267, 5.681, 19.917], [6.79, 5.296, 20.374], [0.963, 2.408, 20.384], [3.884, 8.211, 20.351], [6.308, 7.722, 20.942], [0.475, 4.826, 20.995], [3.385, 1.904, 20.916], [5.831, 1.429, 21.455], [8.75, 7.263, 21.548], [2.915, 4.345, 21.511], [5.448, 3.942, 21.952], [8.355, 1.055, 21.963], [2.515, 6.864, 21.932], [7.177, 5.669, 23.062], [1.306, 2.798, 23.116], [4.278, -0.151, 23.037], [6.783, 8.216, 23.454], [0.907, 5.272, 23.571], [3.845, 2.344, 23.439], [6.311, 1.9, 24.028], [0.415, 7.693, 24.187], [3.382, 4.803, 24.015]]}, "structure_relaxed_in_r2scan": {"lattice_angstrom": [[8.74, 0.0, 0.0], [0.0, 8.74, 0.0], [1.899, -3.896, 40.706]], "species": ["Pt", "Pt", "Pt", "Ga", "Ga", "Ga", "Ga", "Ga", "Ga", "Pt", "Pt", "Pt", "Ga", "Ga", "Pt", "Pt", "Ga", "Al", "Pt", "Al", "Al", "Pt", "Al", "Al", "Sb", "Sb", "Sb", "Sb", "Al", "Al", "Al", "Al", "Sb", "Sb", "Sb", "Sb", "Al", "Al", "Al", "Al", "Sb", "Sb", "Sb", "Sb", "Al", "Al", "Al", "Al", "Sb", "Sb", "Sb", "Sb", "Al", "Al", "Al", "Al", "Sb", "Sb", "Sb", "Sb", "Al", "Al", "Al", "Al", "Sb", "Sb", "Sb", "Sb", "Al", "Al", "Al", "Al", "Sb", "Sb", "Sb", "Sb", "Al", "Al", "Al", "Al", "Sb", "Sb", "Sb", "Sb", "Al", "Al", "Ga", "Al", "Al", "Pt", "Pt", "Pt", "Ga", "Al", "Pt", "Pt", "Pt", "Ga", "Ga", "Ga", "Ga", "Ga", "Ga", "Pt", "Pt", "Pt", "Ga", "Ga", "Ga", "Pt", "Pt", "Pt", "Ga", "Ga", "Ga", "Ga", "Ga", "Ga", "Pt", "Pt", "Pt", "Ga", "Ga", "Ga", "Pt", "Pt", "Pt", "Ga", "Ga", "Ga", "Ga", "Ga", "Ga", "Pt", "Pt", "Pt", "Ga", "Ga", "Ga"], "cartesian_positions_angstrom": [[0.944, 2.395, -16.194], [3.943, 8.168, -16.162], [6.784, 5.327, -15.99], [3.542, 1.962, -15.694], [0.557, 4.876, -15.694], [6.394, 7.878, -15.413], [2.402, 6.679, -14.646], [5.312, 3.735, -14.554], [8.19, 0.86, -14.4], [1.949, 0.4, -14.272], [7.765, 3.319, -14.034], [4.9, 6.33, -13.892], [1.43, 2.782, -13.564], [7.277, 5.675, -13.152], [0.986, 5.263, -13.178], [3.933, 2.233, -13.12], [4.079, 8.535, -12.893], [3.398, 4.602, -12.858], [6.89, 8.242, -12.738], [0.649, 7.718, -12.711], [6.319, 2.11, -12.352], [3.02, 6.633, -11.538], [5.472, 6.563, -11.244], [2.844, 2.227, -11.003], [6.475, 4.219, -10.244], [6.55, 0.149, -10.108], [2.108, 8.64, -9.99], [2.195, 4.576, -9.954], [8.601, 4.414, -8.6], [4.357, -0.02, -8.516], [4.444, 4.352, -8.475], [8.661, 8.711, -8.466], [4.393, 6.551, -6.949], [4.37, 2.161, -6.941], [-0.03, 6.528, -6.95], [-0.002, 2.222, -7.003], [6.555, 2.185, -5.408], [6.555, 6.555, -5.408], [2.185, 2.185, -5.408], [2.185, 6.555, -5.408], [6.555, 4.37, -3.863], [6.555, 0.0, -3.863], [2.185, 4.37, -3.863], [2.185, 0.0, -3.863], [0.0, 0.0, -2.318], [0.0, 4.37, -2.318], [4.37, 0.0, -2.318], [4.37, 4.37, -2.318], [0.0, 2.185, -0.772], [0.0, 6.555, -0.772], [4.37, 2.185, -0.772], [4.37, 6.555, -0.772], [2.185, 6.555, 0.772], [2.185, 2.185, 0.772], [6.555, 6.555, 0.772], [6.555, 2.185, 0.772], [2.185, 0.0, 2.318], [2.185, 4.37, 2.318], [6.555, 0.0, 2.318], [6.555, 4.37, 2.318], [4.37, 4.37, 3.863], [4.37, 0.0, 3.863], [0.0, 4.37, 3.863], [0.0, 0.0, 3.863], [4.37, 6.555, 5.408], [4.37, 2.185, 5.408], [0.0, 6.555, 5.408], [0.0, 2.185, 5.408], [6.562, 2.19, 6.946], [6.557, 6.597, 6.956], [2.189, 2.162, 6.968], [2.174, 6.576, 6.949], [2.214, 4.382, 8.464], [6.544, 4.392, 8.456], [6.598, 0.036, 8.532], [2.146, 8.725, 8.557], [0.004, 4.306, 9.948], [4.387, 4.416, 10.045], [4.387, 8.76, 10.038], [-0.01, 0.081, 10.203], [3.931, 2.221, 11.5], [0.084, 6.432, 11.585], [4.853, 6.613, 11.584], [8.531, 2.308, 11.676], [2.538, 6.685, 12.777], [7.199, 5.971, 13.846], [6.631, 2.195, 13.742], [1.465, 2.843, 13.737], [4.463, -0.047, 13.971], [0.973, 5.377, 14.202], [3.983, 2.338, 14.127], [6.839, 8.417, 14.46], [3.438, 4.768, 14.621], [0.463, 7.783, 14.875], [2.907, 7.306, 15.214], [5.886, 4.307, 15.139], [8.776, 1.497, 15.316], [8.306, 3.944, 15.654], [2.49, 1.075, 15.674], [5.445, 6.807, 15.744], [4.367, 2.74, 16.712], [1.348, 5.705, 16.801], [7.238, -0.034, 16.947], [3.86, 5.31, 17.194], [1.028, 8.232, 17.345], [6.836, 2.442, 17.326], [6.332, 4.856, 17.713], [0.558, 1.997, 17.774], [3.455, 7.767, 17.768], [5.854, 7.256, 18.384], [8.763, 4.396, 18.438], [2.948, 1.461, 18.377], [5.426, 1.058, 18.824], [8.372, 6.867, 18.879], [2.539, 3.944, 18.797], [7.198, 2.788, 19.9], [1.36, -0.104, 19.967], [4.254, 5.677, 19.894], [6.755, 5.288, 20.351], [0.953, 2.396, 20.407], [3.874, 8.198, 20.341], [6.31, 7.722, 20.926], [0.465, 4.82, 20.987], [3.387, 1.904, 20.922], [5.834, 1.438, 21.456], [8.758, 7.253, 21.552], [2.914, 4.348, 21.526], [5.438, 3.934, 21.959], [8.347, 1.043, 21.998], [2.508, 6.85, 21.935], [7.18, 5.676, 23.03], [1.307, 2.792, 23.131], [4.263, -0.149, 23.027], [6.76, 8.212, 23.422], [0.891, 5.252, 23.574], [3.844, 2.332, 23.444], [6.294, 1.873, 24.091], [0.398, 7.694, 24.169], [3.375, 4.796, 24.013]]}}, {"contact_face": "(10-11)", "contact_strains_percent": [2.9, 2.4], "area_angstrom2": 114.6, "formula": "Al55Ga48Pt41Sb48", "electron_barrier_eV": 0.9, "hole_barrier_eV": 0.67, "interface_energy_J_per_m2": 0.39, "k_mesh": [4, 2, 1], "largest_force_eV_per_angstrom": 0.087, "relaxation_settled": true, "thickest_mixed_layer_angstrom": 2.1, "contact_atoms": 89, "contact_atoms_over_3.6_angstrom_from_the_semiconductors": 56, "structure_from_the_learned_potential": {"lattice_angstrom": [[8.74, 0.0, 0.0], [0.0, 13.11, 0.0], [0.013, 4.104, 39.009]], "species": ["Pt", "Pt", "Pt", "Pt", "Pt", "Pt", "Pt", "Pt", "Ga", "Ga", "Ga", "Ga", "Ga", "Ga", "Ga", "Ga", "Ga", "Ga", "Ga", "Ga", "Pt", "Pt", "Pt", "Pt", "Pt", "Pt", "Pt", "Pt", "Al", "Al", "Al", "Al", "Al", "Al", "Al", "Pt", "Sb", "Sb", "Sb", "Sb", "Sb", "Sb", "Al", "Al", "Al", "Al", "Al", "Al", "Sb", "Sb", "Sb", "Sb", "Sb", "Sb", "Al", "Al", "Al", "Al", "Al", "Al", "Sb", "Sb", "Sb", "Sb", "Sb", "Sb", "Al", "Al", "Al", "Al", "Al", "Al", "Sb", "Sb", "Sb", "Sb", "Sb", "Sb", "Al", "Al", "Al", "Al", "Al", "Al", "Sb", "Sb", "Sb", "Sb", "Sb", "Sb", "Al", "Al", "Al", "Al", "Al", "Al", "Sb", "Sb", "Sb", "Sb", "Sb", "Sb", "Al", "Al", "Al", "Al", "Al", "Al", "Sb", "Sb", "Sb", "Sb", "Sb", "Sb", "Al", "Al", "Al", "Al", "Al", "Al", "Sb", "Sb", "Sb", "Sb", "Sb", "Sb", "Al", "Al", "Al", "Al", "Al", "Al", "Pt", "Pt", "Pt", "Pt", "Pt", "Pt", "Pt", "Pt", "Ga", "Ga", "Ga", "Ga", "Ga", "Ga", "Ga", "Ga", "Ga", "Ga", "Ga", "Ga", "Pt", "Pt", "Pt", "Pt", "Pt", "Pt", "Pt", "Pt", "Ga", "Ga", "Ga", "Ga", "Ga", "Ga", "Ga", "Ga", "Ga", "Ga", "Ga", "Ga", "Pt", "Pt", "Pt", "Pt", "Pt", "Pt", "Pt", "Pt", "Ga", "Ga", "Ga", "Ga", "Ga", "Ga", "Ga", "Ga", "Ga", "Ga", "Ga", "Ga"], "cartesian_positions_angstrom": [[4.364, 11.01, -16.008], [8.735, 11.011, -15.888], [8.73, 2.306, -15.812], [4.36, 2.261, -15.754], [2.18, 4.432, -15.726], [6.547, 4.431, -15.726], [2.162, 8.896, -15.706], [6.557, 8.895, -15.708], [2.145, 6.753, -14.406], [6.514, 6.754, -14.407], [8.734, 0.19, -14.484], [4.367, 0.296, -14.171], [8.726, 8.9, -14.065], [2.185, 2.1, -14.266], [6.538, 2.104, -14.264], [8.747, 4.314, -14.108], [4.34, 8.756, -14.016], [2.191, 11.206, -14.578], [4.378, 4.233, -14.045], [6.536, 11.192, -14.568], [4.362, 11.116, -13.111], [8.699, 6.601, -12.988], [4.329, 6.508, -12.945], [2.084, 13.055, -12.847], [2.171, 4.301, -12.817], [6.593, 4.307, -12.816], [6.647, 13.056, -12.848], [0.0, 9.549, -11.65], [8.736, 11.849, -12.238], [7.44, 2.148, -11.69], [1.296, 2.145, -11.685], [2.142, 6.582, -11.649], [6.497, 6.593, -11.645], [2.424, 10.691, -11.573], [6.303, 10.699, -11.566], [4.374, 9.066, -11.141], [6.794, 8.533, -9.92], [2.202, 4.256, -10.093], [6.522, 4.263, -10.094], [2.217, 13.051, -10.073], [1.958, 8.527, -9.918], [6.518, -0.047, -10.074], [4.372, 8.824, -8.605], [8.73, 4.342, -8.597], [4.361, 4.359, -8.537], [-0.002, 13.168, -8.59], [4.366, 0.053, -8.506], [8.746, 8.754, -8.146], [4.37, 2.213, -6.95], [4.371, 6.603, -7.035], [4.37, 10.949, -6.987], [-0.0, 2.199, -6.981], [0.002, 6.444, -6.912], [0.001, 11.056, -6.918], [6.555, 10.925, -5.408], [6.555, 2.185, -5.408], [6.555, 6.555, -5.408], [2.185, 10.925, -5.408], [2.185, 2.185, -5.408], [2.185, 6.555, -5.408], [6.555, 0.0, -3.863], [6.555, 4.37, -3.863], [6.555, 8.74, -3.863], [2.185, 0.0, -3.863], [2.185, 4.37, -3.863], [2.185, 8.74, -3.863], [0.0, 8.74, -2.318], [0.0, 13.11, -2.318], [0.0, 4.37, -2.318], [4.37, 8.74, -2.318], [4.37, 13.11, -2.318], [4.37, 4.37, -2.318], [0.0, 10.925, -0.772], [0.0, 2.185, -0.772], [0.0, 6.555, -0.772], [4.37, 10.925, -0.772], [4.37, 2.185, -0.772], [4.37, 6.555, -0.772], [2.185, 6.555, 0.772], [2.185, 10.925, 0.772], [2.185, 2.185, 0.772], [6.555, 6.555, 0.772], [6.555, 10.925, 0.772], [6.555, 2.185, 0.772], [2.185, 8.74, 2.318], [2.185, 0.0, 2.318], [2.185, 4.37, 2.318], [6.555, 8.74, 2.318], [6.555, 0.0, 2.318], [6.555, 4.37, 2.318], [4.37, 4.37, 3.863], [4.37, 8.74, 3.863], [4.37, 13.11, 3.863], [0.0, 4.37, 3.863], [0.0, 8.74, 3.863], [0.0, 13.11, 3.863], [4.37, 6.555, 5.408], [4.37, 10.925, 5.408], [4.37, 2.185, 5.408], [0.0, 6.555, 5.408], [0.0, 10.925, 5.408], [0.0, 2.185, 5.408], [6.554, 2.149, 6.947], [6.554, 6.583, 6.95], [6.554, 10.921, 6.947], [2.184, 2.149, 6.946], [2.184, 6.583, 6.95], [2.184, 10.921, 6.947], [2.184, 4.359, 8.467], [6.555, 4.359, 8.467], [2.185, 8.756, 8.518], [6.556, 8.756, 8.518], [2.186, -0.019, 8.522], [6.556, -0.019, 8.522], [4.368, 4.387, 9.993], [8.738, 4.387, 9.994], [4.37, 8.836, 10.065], [-0.0, 8.836, 10.066], [4.37, 13.022, 10.072], [0.0, 13.021, 10.072], [4.372, 6.553, 11.51], [0.002, 6.553, 11.511], [4.373, 2.198, 11.53], [0.003, 2.196, 11.53], [4.372, 10.937, 11.718], [0.002, 10.936, 11.718], [6.558, 6.99, 13.044], [2.187, 6.99, 13.044], [2.187, 1.717, 13.05], [6.555, 1.717, 13.05], [2.186, 10.82, 13.307], [6.556, 10.82, 13.306], [4.371, 1.981, 14.364], [0.001, 1.984, 14.361], [4.374, 6.676, 14.394], [0.004, 6.676, 14.4], [2.191, 8.731, 14.707], [6.56, 8.732, 14.707], [6.561, 13.01, 14.68], [2.192, 13.01, 14.68], [8.729, 4.363, 15.334], [4.365, 4.365, 15.351], [0.005, 8.825, 15.854], [4.375, 8.812, 15.865], [6.553, 2.252, 15.807], [2.185, 2.256, 15.805], [4.376, 12.856, 15.92], [0.006, 12.85, 15.911], [6.548, 6.38, 15.905], [2.181, 6.377, 15.904], [2.194, 10.944, 16.064], [6.558, 10.944, 16.063], [6.557, 4.299, 17.262], [2.215, 4.299, 17.264], [-0.002, 2.1, 17.327], [4.368, 2.097, 17.336], [0.004, 10.824, 17.521], [4.374, 10.827, 17.521], [2.192, 8.688, 17.572], [6.545, 8.688, 17.572], [-0.0, 13.144, 18.774], [4.369, 13.143, 18.785], [2.202, 6.525, 18.756], [6.552, 6.524, 18.756], [4.382, 4.333, 18.655], [0.012, 4.369, 18.593], [6.561, 10.784, 18.992], [2.189, 10.784, 18.992], [2.176, 1.977, 18.806], [6.557, 1.977, 18.807], [4.37, 8.5, 18.995], [-0.0, 8.499, 18.966], [2.176, 12.999, 20.278], [6.563, 12.999, 20.277], [4.376, 6.355, 20.313], [0.006, 6.358, 20.266], [2.178, 4.279, 20.228], [6.569, 4.279, 20.227], [4.375, 10.806, 20.437], [0.005, 10.797, 20.444], [2.21, 2.155, 21.559], [6.544, 2.156, 21.563], [4.377, 8.691, 21.821], [0.007, 8.68, 21.79], [6.563, 6.413, 21.754], [2.188, 6.413, 21.755], [0.001, 12.911, 21.836], [4.373, 12.872, 21.876], [4.373, 4.141, 21.785], [0.002, 4.088, 21.704], [6.563, 10.666, 21.91], [2.19, 10.666, 21.91]]}, "structure_relaxed_in_r2scan": {"lattice_angstrom": [[8.74, 0.0, 0.0], [0.0, 13.11, 0.0], [0.008, 4.09, 38.971]], "species": ["Pt", "Pt", "Pt", "Pt", "Pt", "Pt", "Pt", "Pt", "Ga", "Ga", "Ga", "Ga", "Ga", "Ga", "Ga", "Ga", "Ga", "Ga", "Ga", "Ga", "Pt", "Pt", "Pt", "Pt", "Pt", "Pt", "Pt", "Pt", "Al", "Al", "Al", "Al", "Al", "Al", "Al", "Pt", "Sb", "Sb", "Sb", "Sb", "Sb", "Sb", "Al", "Al", "Al", "Al", "Al", "Al", "Sb", "Sb", "Sb", "Sb", "Sb", "Sb", "Al", "Al", "Al", "Al", "Al", "Al", "Sb", "Sb", "Sb", "Sb", "Sb", "Sb", "Al", "Al", "Al", "Al", "Al", "Al", "Sb", "Sb", "Sb", "Sb", "Sb", "Sb", "Al", "Al", "Al", "Al", "Al", "Al", "Sb", "Sb", "Sb", "Sb", "Sb", "Sb", "Al", "Al", "Al", "Al", "Al", "Al", "Sb", "Sb", "Sb", "Sb", "Sb", "Sb", "Al", "Al", "Al", "Al", "Al", "Al", "Sb", "Sb", "Sb", "Sb", "Sb", "Sb", "Al", "Al", "Al", "Al", "Al", "Al", "Sb", "Sb", "Sb", "Sb", "Sb", "Sb", "Al", "Al", "Al", "Al", "Al", "Al", "Pt", "Pt", "Pt", "Pt", "Pt", "Pt", "Pt", "Pt", "Ga", "Ga", "Ga", "Ga", "Ga", "Ga", "Ga", "Ga", "Ga", "Ga", "Ga", "Ga", "Pt", "Pt", "Pt", "Pt", "Pt", "Pt", "Pt", "Pt", "Ga", "Ga", "Ga", "Ga", "Ga", "Ga", "Ga", "Ga", "Ga", "Ga", "Ga", "Ga", "Pt", "Pt", "Pt", "Pt", "Pt", "Pt", "Pt", "Pt", "Ga", "Ga", "Ga", "Ga", "Ga", "Ga", "Ga", "Ga", "Ga", "Ga", "Ga", "Ga"], "cartesian_positions_angstrom": [[4.368, 10.999, -16.025], [8.737, 11.091, -15.673], [8.736, 2.468, -15.829], [4.364, 2.231, -15.736], [2.238, 4.515, -15.666], [6.491, 4.512, -15.673], [2.198, 8.888, -15.77], [6.54, 8.884, -15.768], [2.166, 6.785, -14.412], [6.544, 6.78, -14.414], [8.737, 0.388, -14.502], [4.368, 0.361, -14.026], [8.734, 8.882, -14.109], [2.196, 2.126, -14.275], [6.538, 2.129, -14.274], [8.746, 4.265, -13.998], [4.362, 8.738, -14.072], [2.285, 11.177, -14.559], [4.372, 4.136, -14.008], [6.45, 11.176, -14.558], [4.368, 11.053, -13.1], [8.725, 6.615, -13.022], [4.356, 6.466, -13.016], [2.065, 13.081, -12.892], [2.192, 4.238, -12.782], [6.56, 4.251, -12.79], [6.671, 13.082, -12.893], [-0.001, 9.567, -11.631], [8.738, 11.532, -12.944], [7.445, 2.118, -11.648], [1.289, 2.114, -11.645], [2.173, 6.502, -11.697], [6.533, 6.507, -11.693], [2.319, 10.773, -11.584], [6.418, 10.775, -11.584], [4.369, 9.411, -10.873], [6.765, 8.488, -10.003], [2.21, 4.234, -10.066], [6.523, 4.236, -10.07], [2.192, 13.073, -10.086], [1.975, 8.484, -10.004], [6.544, -0.035, -10.087], [4.37, 8.851, -8.502], [8.736, 4.329, -8.596], [4.367, 4.366, -8.536], [-0.002, 13.119, -8.594], [4.368, 0.079, -8.568], [8.742, 8.7, -8.236], [4.37, 2.212, -6.951], [4.37, 6.594, -7.009], [4.37, 11.014, -6.958], [-0.001, 2.17, -6.983], [-0.0, 6.43, -6.902], [-0.0, 10.99, -6.938], [6.555, 10.925, -5.408], [6.555, 2.185, -5.408], [6.555, 6.555, -5.408], [2.185, 10.925, -5.408], [2.185, 2.185, -5.408], [2.185, 6.555, -5.408], [6.555, 0.0, -3.863], [6.555, 4.37, -3.863], [6.555, 8.74, -3.863], [2.185, 0.0, -3.863], [2.185, 4.37, -3.863], [2.185, 8.74, -3.863], [0.0, 8.74, -2.318], [0.0, 13.11, -2.318], [0.0, 4.37, -2.318], [4.37, 8.74, -2.318], [4.37, 13.11, -2.318], [4.37, 4.37, -2.318], [0.0, 10.925, -0.772], [0.0, 2.185, -0.772], [0.0, 6.555, -0.772], [4.37, 10.925, -0.772], [4.37, 2.185, -0.772], [4.37, 6.555, -0.772], [2.185, 6.555, 0.772], [2.185, 10.925, 0.772], [2.185, 2.185, 0.772], [6.555, 6.555, 0.772], [6.555, 10.925, 0.772], [6.555, 2.185, 0.772], [2.185, 8.74, 2.318], [2.185, 0.0, 2.318], [2.185, 4.37, 2.318], [6.555, 8.74, 2.318], [6.555, 0.0, 2.318], [6.555, 4.37, 2.318], [4.37, 4.37, 3.863], [4.37, 8.74, 3.863], [4.37, 13.11, 3.863], [0.0, 4.37, 3.863], [0.0, 8.74, 3.863], [0.0, 13.11, 3.863], [4.37, 6.555, 5.408], [4.37, 10.925, 5.408], [4.37, 2.185, 5.408], [0.0, 6.555, 5.408], [0.0, 10.925, 5.408], [0.0, 2.185, 5.408], [6.555, 2.165, 6.953], [6.555, 6.583, 6.963], [6.555, 10.923, 6.954], [2.185, 2.164, 6.954], [2.185, 6.582, 6.962], [2.185, 10.923, 6.954], [2.185, 4.365, 8.481], [6.556, 4.365, 8.481], [2.186, 8.762, 8.526], [6.554, 8.762, 8.526], [2.186, -0.009, 8.516], [6.555, -0.009, 8.516], [4.37, 4.411, 10.015], [8.74, 4.412, 10.018], [4.37, 8.848, 10.09], [-0.0, 8.848, 10.086], [4.37, 13.015, 10.073], [0.0, 13.014, 10.07], [4.372, 6.568, 11.54], [0.002, 6.571, 11.54], [4.37, 2.195, 11.524], [-0.001, 2.192, 11.523], [4.37, 10.957, 11.732], [0.0, 10.957, 11.728], [6.558, 6.955, 13.088], [2.185, 6.954, 13.088], [2.186, 1.742, 13.059], [6.552, 1.743, 13.059], [2.183, 10.782, 13.316], [6.558, 10.781, 13.315], [4.368, 1.988, 14.328], [-0.001, 1.998, 14.316], [4.372, 6.622, 14.439], [0.003, 6.627, 14.456], [2.187, 8.742, 14.69], [6.561, 8.742, 14.691], [6.565, 12.996, 14.67], [2.182, 12.997, 14.671], [8.719, 4.342, 15.394], [4.368, 4.349, 15.446], [0.004, 8.779, 15.867], [4.374, 8.754, 15.862], [6.55, 2.321, 15.764], [2.188, 2.333, 15.76], [4.374, 12.858, 15.889], [0.004, 12.853, 15.895], [6.546, 6.386, 15.972], [2.187, 6.38, 15.97], [2.185, 10.918, 16.041], [6.561, 10.918, 16.04], [6.553, 4.276, 17.31], [2.237, 4.277, 17.318], [0.006, 2.06, 17.222], [4.377, 2.053, 17.246], [0.003, 10.81, 17.472], [4.374, 10.811, 17.436], [2.201, 8.653, 17.564], [6.549, 8.653, 17.565], [0.006, 13.129, 18.722], [4.376, 13.12, 18.742], [2.205, 6.511, 18.79], [6.554, 6.511, 18.791], [4.388, 4.31, 18.689], [0.017, 4.345, 18.59], [6.567, 10.776, 18.945], [2.181, 10.775, 18.944], [2.186, 1.974, 18.754], [6.565, 1.975, 18.755], [4.376, 8.482, 18.959], [0.006, 8.488, 18.953], [2.154, 13.004, 20.22], [6.599, 13.004, 20.22], [4.376, 6.365, 20.31], [0.008, 6.339, 20.24], [2.166, 4.258, 20.239], [6.585, 4.259, 20.236], [4.374, 10.789, 20.36], [0.005, 10.809, 20.432], [2.186, 2.139, 21.565], [6.565, 2.141, 21.566], [4.373, 8.691, 21.795], [0.005, 8.745, 21.812], [6.562, 6.397, 21.756], [2.188, 6.398, 21.757], [0.006, 13.041, 21.767], [4.377, 12.9, 21.737], [4.374, 4.119, 21.742], [0.005, 4.036, 21.666], [6.544, 10.684, 21.856], [2.207, 10.685, 21.857]]}}], "notes_on_the_results": {"notes": ["in 2 of its 3 cells the two crystals have mixed, so the interface isn't abrupt: the barrier there is that of the mixed layer found, and not of the contact's own crystal and face, and the interface energy includes the heat of that reaction, as far as this thin cell and short search let it go", "the search could add or remove atoms at the chemical potentials given, as if from a reservoir, and the interface energy includes what that gained; had the two crystals been their only source, with pure elements left over, the same cells would give 0.89 J/m², or less if those elements reacted in turn"]}, "run_times": ["structure search with the learned potential PET-MAD, 4 runs (131 to 195 atoms): 560 to 870 s each on 16 vCPUs (AMD EPYC, Intel Xeon).", "r²SCAN relaxation in our DFT code, 2 runs (192 to 195 atoms): 129 to 244 s each on 60 vCPUs (AMD EPYC).", "r²SCAN single point in our DFT code (195 atoms): 356 s on 60 vCPUs (AMD EPYC).", "r²SCAN relaxation in our DFT code (139 atoms): 185 s on 16 vCPUs (AMD EPYC).", "r²SCAN single point in our DFT code (139 atoms): 179 s on 16 vCPUs (AMD EPYC).", "r²SCAN single point in our DFT code (192 atoms): 118 s on 60 vCPUs (AMD EPYC)."]}